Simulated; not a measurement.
{"formula": "Nb13Au3", "space_group": "Amm2", "property": "relaxed structure and formation energy", "method": {"name": "r²SCAN", "program": "our DFT code", "known_error": "On alloys and other crystals with few anions or none in our tests, it missed measured formation enthalpies by 0.05 eV per atom and volumes by 1.5% on average. Its competing phases and elements may have used any of our builds. Put on one zero, their energies agreed within 0.13 meV per atom in nine of ten, but about one magnetic run in fifty ended in another state."}, "notes": ["A learned potential took the relaxation's first steps, and DFT finished it. No distortion of lower symmetry was looked for, except any that an order of spins or orbitals brings, so the crystal may be unstable against one.", "The values with spin–orbit coupling rest on a further run, with no atom moved. All the others leave it out. In our tests on six compounds, our DFT code and VASP differed by 0.01 eV per atom on average in the coupling's effect on the formation energy.", "The hull is built from a list of measured and predicted phases of these elements, in the same method. Most of those were relaxed by a learned potential and then loosely by DFT, which in a few left the potential's cell as it was.", "In our tests the cohesive energies of 22 transition metals missed by 0.4 eV per atom on average, and a compound carries its elements' errors in proportion.", "The states at the Fermi level are averaged over about 0.1 eV.", "A label such as Nb1 counts that element's sites, in the structure's order.", "The formation energy is relative to bcc Nb and fcc Au."], "values": {"formation_energy_eV_per_atom": -0.074, "energy_above_hull_meV_per_atom": 37, "cohesive_energy_eV_per_atom": 5.94, "band_gap_eV": 0.0, "states_at_fermi_level_per_eV_per_atom": 0.74, "unenhanced_sommerfeld_coefficient_mJ_per_K2_per_mol_of_atoms": 1.76, "density_g_per_cm3": 10.45, "volume_Å3_per_atom": 17.86, "magnetic_order": "none", "formation_energy_with_spin_orbit_eV_per_atom": -0.091, "band_gap_with_spin_orbit_eV": 0.0, "states_at_fermi_level_with_spin_orbit_per_eV_per_atom": 0.75, "dimensions_of_bonding": 3, "is_polar": true, "nearest_neighbours_Å": {"Nb–Nb": 2.76, "Nb–Au": 2.77}, "neighbours": {"Nb1, Nb3 and Nb5": "2 Au at 2.77 to 2.93 Å and 12 Nb at 2.76 to 3.36 Å", "Nb2": "10 Nb at 2.81 to 3.34 Å and 4 Au (2 at 2.88 and 2 at 3.35 Å)", "Nb4": "13 Nb (7 at 2.76 to 2.88 and 6 at 3.23 to 3.37 Å) and 1 Au at 2.81 Å", "Nb6": "10 Nb at 2.82 to 3.36 Å and 4 Au (2 at 2.87, 1 at 3.26 and 1 at 3.27 Å)", "Nb7": "11 Nb at 2.80 to 3.40 Å and 3 Au (1 at 2.90, 1 at 3.24 and 1 at 3.29 Å)", "Au1": "12 Nb (6 at 2.81 to 2.90 and 6 at 3.26 to 3.35 Å) and 2 Au at 2.94 Å", "Au2": "11 Nb at 2.77 to 3.29 Å and 2 Au at 2.94 and 3.28 Å"}, "lowest_mixture_of_other_formulas": [{"formula": "Nb7Au", "space_group": "P4/mmm", "share_of_atoms": 0.773, "formation_energy_eV_per_atom": -0.079, "structure_is_by_analogy": true}, {"formula": "Nb3Au2", "space_group": "I4/mmm", "share_of_atoms": 0.227, "formation_energy_eV_per_atom": -0.193, "structure_is_from": "the Materials Project"}], "energy_above_that_mixture_meV_per_atom": 31}, "structure": {"cell": {"a": 6.708, "b": 9.273, "c": 9.191}, "sites": [["Nb", "2a", 0, 0, 0], ["Nb", "2a", 0, 0, 0.4986], ["Nb", "2b", 0.5, 0, 0.015], ["Nb", "4c", 0.2486, 0, 0.2523], ["Nb", "4d", 0, 0.2393, 0.2499], ["Nb", "4e", 0.5, 0.2482, 0.7493], ["Nb", "8f", 0.2466, 0.2474, 0.0047], ["Au", "2b", 0.5, 0, 0.4964], ["Au", "4c", 0.2442, 0, 0.7563]], "relaxed_in": "r²SCAN", "before_relaxation": {"source": "a calculated one from the Alexandria database", "space_group": "Amm2", "cell": {"a": 6.732, "b": 9.304, "c": 9.274}, "sites": [["Nb", "2a", 0, 0, 0], ["Nb", "2a", 0, 0, 0.4978], ["Nb", "2b", 0.5, 0, 0.0139], ["Nb", "4c", 0.249, 0, 0.2525], ["Nb", "4d", 0, 0.2386, 0.2499], ["Nb", "4e", 0.5, 0.2497, 0.7493], ["Nb", "8f", 0.2464, 0.2468, 0.0043], ["Au", "2b", 0.5, 0, 0.4976], ["Au", "4c", 0.2443, 0, 0.7558]]}}, "notes_on_the_results": {"notes": ["The crystal lies 37 meV per atom above another structure of this formula, one built by analogy with a form of Nb₁₂IrAu₃, in space group Pmmm. That structure has a formation energy of −0.110 eV per atom and 17.9 Å³ per atom, and is listed with 16 atoms in its primitive cell. On its own mesh of k-points, that structure's gap is zero in r²SCAN.", "The relaxed crystal is itself among the listed phases, one from Alexandria.", "No lower state came from starting with parallel or opposed spins."]}, "run_times": {"relaxation_and_ground_state": ["The learned potential PET-MAD, first guess at the structure, which DFT may not use (16 atoms): 10 s on 4 vCPUs (AMD EPYC).", "Our DFT code, r²SCAN single point, 8 runs (16 atoms): from 16 s (32 k-points, spin-polarised) to 94 s (108 k-points, spin-polarised, light settings) on 4 vCPUs, summing to 5.8 min.", "Our DFT code, r²SCAN single point, 6 runs (16 atoms): from 10 s to 35 s (both of those: 108 k-points, spin-polarised, light settings) on 16 vCPUs, summing to 2.1 min.", "Our DFT code, r²SCAN relaxation (16 atoms, 128 k-points, 7 steps): 58 s on 4 vCPUs (Intel Xeon 6975P-C).", "Our DFT code, r²SCAN single point with band energies (16 atoms, 144 k-points, bands at 140 k-points): 41 s on 16 vCPUs (AMD EPYC).", "Our DFT code, r²SCAN single point with density of states (16 atoms, 108 k-points, 864-point k-mesh for the density of states): 68 s on 4 vCPUs (Intel Xeon 6975P-C).", "Our DFT code, r²SCAN+SOC single point with density of states (16 atoms, 108 k-points, 864-point k-mesh for the density of states): 6 s on one H100 GPU.", "Together these used 78 vCPU-minutes and 6 s of an H100."]}}